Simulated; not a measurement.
{"formula": "Cs2KMn3F12", "space_group": "C2/c", "property": "electronic permittivity and Born charges", "method": {"name": "HSE06 perturbation theory, with the ions held, on the structure from r²SCAN+U (U = 1.7 eV on Mn), in its magnetic order", "program": "dft", "known_error": "In our tests of HSE06 on 15 magnetic insulators, beside four in which it gave no value or didn't finish, the electronic permittivity was typically 6% from the measured one, and no crystal's mean error was much over 10%, except in two compounds of Eu, whose values were 20 and 51% too high."}, "notes": ["The indices and the reflectance, at normal incidence, hold well below the gap and above the vibrations, and the polarisability is by Clausius and Mossotti's relation. A single permittivity is a mean over directions, and the single index and the reflectance follow from the mean electronic permittivity. The principal indices are listed lowest first, and the birefringence is their spread.", "Tensors have x along a and y in the plane of a and b, and a Born tensor is that of the atom at its site's listed position, with a row for each direction of the field. An element's sites are numbered in the structure's order.", "The structure's stability wasn't tested in HSE06.", "The remaining notes are on the crystal's structure and ground state.", "In our tests on five chlorides and bromides, the gap in r²SCAN with a U was up to 1.5 eV too narrow. We have tested no fluoride, whose gap may be several eV too narrow.", "r²SCAN+U can choose the wrong magnetic order, or give one to a crystal that really has none."], "caution": "The crystal's structure or ground state is in some doubt; see the notes after the results.", "structure": {"cell": {"a": 13.145, "b": 7.61, "c": 12.611, "beta": 108.52}, "sites": [["Cs", "8f", 0.1912, 0.2135, 0.3244], ["K", "4e", 0, 0.7266, 0.25], ["Mn", "4a", 0, 0, 0], ["Mn", "4b", 0, 0.5, 0], ["Mn", "4c", 0.25, 0.25, 0], ["F", "8f", 0.0116, 0.0318, 0.146], ["F", "8f", 0.0519, 0.2327, 0.533], ["F", "8f", 0.0718, 0.4621, 0.1479], ["F", "8f", 0.1246, 0.4474, 0.9616], ["F", "8f", 0.164, 0.0773, 0.0354], ["F", "8f", 0.2015, 0.1842, 0.8526]], "relaxed_in": "r²SCAN+U (U = 1.7 eV on Mn)", "starting_structure": "a calculated one from the Materials Project"}, "values": {"electronic_permittivity": 2.28, "refractive_index": 1.51, "principal_refractive_indices": [1.501, 1.503, 1.525], "birefringence": 0.024, "reflectance_below_the_gap": 0.041, "electronic_polarisability_Å3_per_formula_unit": 21.3, "electronic_permittivity_tensor": [[2.26, 0, -0.02], [0, 2.26, 0], [-0.02, 0, 2.32]], "born_charges_e": [{"site": "Cs", "mean": 1.35, "tensor": [[1.31, 0.01, 0.03], [0.09, 1.34, -0.06], [0.03, -0.14, 1.4]]}, {"site": "K", "mean": 1.21, "tensor": [[1.12, 0, -0.01], [0, 1.16, 0], [0.03, 0, 1.35]]}, {"site": "Mn1", "mean": 3.16, "tensor": [[2.95, -0.03, -0.16], [0, 3.31, -0.05], [-0.3, 0.01, 3.24]]}, {"site": "Mn2", "mean": 3.1, "tensor": [[3.18, -0.22, -0.06], [-0.21, 2.98, 0.12], [0.06, -0.05, 3.14]]}, {"site": "Mn3", "mean": 3.11, "tensor": [[3.2, 0.2, -0.1], [0.23, 3.05, 0.1], [-0.03, 0.23, 3.09]]}, {"site": "F1", "mean": -1.09, "tensor": [[-0.85, 0, 0.21], [-0.02, -0.72, -0.15], [0.21, -0.15, -1.69]]}, {"site": "F2", "mean": -1.14, "tensor": [[-0.83, -0.08, -0.07], [-0.11, -1.99, -0.11], [-0.06, -0.1, -0.61]]}, {"site": "F3", "mean": -1.07, "tensor": [[-0.7, 0.08, -0.22], [0.06, -0.83, 0.22], [-0.19, 0.17, -1.67]]}, {"site": "F4", "mean": -1.13, "tensor": [[-1.76, 0.43, 0.14], [0.44, -1.02, -0.03], [0.1, -0.01, -0.63]]}, {"site": "F5", "mean": -1.14, "tensor": [[-1.63, -0.61, 0.07], [-0.59, -1.19, 0.13], [0.05, 0.09, -0.6]]}, {"site": "F6", "mean": -1.07, "tensor": [[-0.77, 0.05, 0], [0.03, -0.84, -0.27], [-0.03, -0.24, -1.61]]}]}, "ground_state": {"method": "r²SCAN+U", "program": "dft", "energy_above_hull_meV_per_atom": 0, "magnetic_order": "ferromagnetic", "kind_of_order_is_decided_in_this_method": false}, "notes_on_the_results": {"notes": ["The remaining notes are on the crystal's structure and ground state.", "The magnetic order is undecided, since the lowest states are too close to rank with confidence."]}, "run_times": {"this_property": ["HSE06 single point (36 atoms, 15 k-points, spin-polarised): 12 min on 16 vCPUs (Intel Xeon).", "HSE06 DFPT permittivity and Born charges with their ground state (36 atoms, 15 k-points, further k-points of its own for the field's response, spin-polarised): 20 min on 32 vCPUs (Intel Xeon).", "Together these used 14 vCPU-hours."]}}